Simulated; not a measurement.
{"formula": "BaAg2GeTeSe3", "space_group": "P1", "property": "Bader charges", "method": {"name": "r²SCAN+rVV10, with Bader's analysis of the density", "program": "our DFT code", "known_error": "In our tests on over 100 crystals, our DFT code's and VASP's mean charges of an element differed by 0.01 e in the median, and by about 0.3 e at most, in perchlorates, where our DFT code's match a calculation with all the electrons."}, "notes": ["Sites are numbered by element in the order of the structure's list, and are given only where an element's atoms differ by 0.05 e or more.", "A Bader charge is not an oxidation state: in a salt it's usually smaller, and in an alloy it also counts how the atoms share the space.", "Our own script averages the atoms' charges, and gives any maximum of the density on a bond between two like atoms of a non-metal or metalloid to those atoms.", "The values leave out spin–orbit coupling.", "The remaining notes are on the crystal's structure and ground state.", "r²SCAN+rVV10 puts Cu's and Ag's filled d levels too high, so such a compound's gap is typically 0.6 to 1.1 eV too narrow, and can close."], "values": {"mean_charges_e": {"Ag": 0.25, "Ba": 1.48, "Ge": 0.9, "Te": -0.52, "Se": -0.78}, "charges_of_unlike_sites_e": {"Ag1": 0.27, "Ag2": 0.22}, "mean_basin_volumes_Å3": {"Ag": 22.6, "Ba": 27.6, "Ge": 16.0, "Te": 37.7, "Se": 31.6}}, "structure": {"cell": {"a": 6.522, "b": 6.582, "c": 6.675, "alpha": 112.35, "beta": 114.11, "gamma": 100.65}, "sites": [["Ag", "1a", 0, 0, 0], ["Ag", "1a", 0.379, 0.3477, 0.0063], ["Ba", "1a", 0.2007, 0.6664, 0.531], ["Ge", "1a", 0.6655, 0.1412, 0.4871], ["Te", "1a", 0.0247, 0.5168, 0.9044], ["Se", "1a", 0.3093, 0.1692, 0.486], ["Se", "1a", 0.6575, 0.1313, 0.1251], ["Se", "1a", 0.7137, 0.8003, 0.5051]], "relaxed_in": "r²SCAN+rVV10", "starting_structure": "a calculated one from the Open Quantum Materials Database"}, "ground_state": {"method": "r²SCAN+rVV10", "program": "our DFT code", "energy_above_hull_meV_per_atom": 25, "magnetic_order": "none"}, "run_times": {"this_property": ["Our DFT code, r²SCAN+rVV10 single point with Bader charges (8 atoms, 180 k-points): 23 s on 16 vCPUs (AMD EPYC)."]}}